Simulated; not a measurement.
{"formula": "Y2W3O12", "space_group": "Pbcn", "property": "Bader charges", "method": {"name": "r²SCAN, with Bader's analysis of the density", "program": "our DFT code", "known_error": "In our tests on over 100 crystals, our DFT code's and VASP's mean charges of an element differed by 0.01 e in the median, and by about 0.3 e at most, in perchlorates, where our DFT code's match a calculation with all the electrons."}, "notes": ["A Bader charge is not an oxidation state: in a salt it's usually smaller, and in an alloy it also counts how the atoms share the space.", "Our own script averages the atoms' charges, and gives any maximum of the density on a bond between two like atoms of a non-metal or metalloid to those atoms.", "The values leave out spin–orbit coupling.", "The remaining notes are on the crystal's structure and ground state.", "A real form can lie above another if it is made at high pressure or temperature. DFT can also misrank two forms, as r²SCAN puts rutile above anatase, and hcp Co above bcc.", "In a wide-gap oxide of Ti, V, Nb, Ta, Mo or W, the gap in r²SCAN is typically 0 to 15% below the measured edge of absorption, by our tests."], "caution": "The crystal's structure or ground state is in some doubt; see the notes after the results.", "structure": {"cell": {"a": 14.047, "b": 10.052, "c": 10.158}, "sites": [["Y", "8d", 0.1178, 0.2508, 0.0319], ["W", "4c", 0, 0.5254, 0.25], ["W", "8d", 0.1431, 0.1083, 0.3842], ["O", "8d", 0.033, 0.1801, 0.431], ["O", "8d", 0.0613, 0.373, 0.8649], ["O", "8d", 0.0833, 0.423, 0.1665], ["O", "8d", 0.139, 0.0659, 0.9118], ["O", "8d", 0.1627, 0.1393, 0.2144], ["O", "8d", 0.2361, 0.1798, 0.4792]], "relaxed_in": "r²SCAN", "starting_structure": "a calculated one from the Materials Project"}, "values": {"mean_charges_e": {"Y": 2.37, "W": 3.0, "O": -1.14}, "mean_basin_volumes_Å3": {"Y": 12.8, "W": 12.1, "O": 19.9}}, "ground_state": {"method": "r²SCAN", "program": "our DFT code", "energy_above_hull_meV_per_atom": 17, "magnetic_order": "none"}, "notes_on_the_results": {"notes": ["The basins leave out 16% of the cell, where the density is under 0.001 electrons per bohr³.", "The remaining notes are on the crystal's structure and ground state.", "The crystal lies 17 meV per atom above another structure of this formula, one built by analogy in space group C2/c."]}, "run_times": {"this_property": ["Our DFT code, r²SCAN single point with Bader charges (68 atoms, 36 k-points): 41 s on 16 vCPUs (AMD EPYC)."]}}